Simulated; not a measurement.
{"formula": "La2FePdSi4", "space_group": "Amm2", "property": "Bader charges", "method": {"name": "r²SCAN, with Bader's analysis of the density", "program": "our DFT code", "known_error": "In our tests on over 100 crystals, our DFT code's and VASP's mean charges of an element differed by 0.01 e in the median, and by about 0.3 e at most, in perchlorates, where our DFT code's match a calculation with all the electrons."}, "notes": ["Sites are numbered by element in the order of the structure's list, and are given only where an element's atoms differ by 0.05 e or more.", "A Bader charge is not an oxidation state: in a salt it's usually smaller, and in an alloy it also counts how the atoms share the space.", "Our own script averages the atoms' charges, and gives any maximum of the density on a bond between two like atoms of a non-metal or metalloid to those atoms.", "Electrons between the atoms, as in an electride, count as an atom's unless the density has a maximum there.", "The remaining notes are on the crystal's structure and ground state.", "r²SCAN puts the magnetic metals Cr, Fe and Co too low in energy beside many of their compounds, so one that has been made can seem unstable, most of all where that element is among its competing phases.", "r²SCAN can give a metal moments that are too large, or that the real one lacks, and can choose the wrong order."], "structure": {"cell": {"a": 4.173, "b": 4.305, "c": 17.028}, "sites": [["La", "2a", 0, 0, 0], ["La", "2b", 0.5, 0, 0.2064], ["Fe", "2a", 0, 0, 0.3519], ["Pd", "2b", 0.5, 0, 0.8536], ["Si", "2a", 0, 0, 0.6382], ["Si", "2a", 0, 0, 0.7828], ["Si", "2b", 0.5, 0, 0.4216], ["Si", "2b", 0.5, 0, 0.5658]], "relaxed_in": "r²SCAN", "starting_structure": "a calculated one from the Open Quantum Materials Database"}, "values": {"mean_charges_e": {"La": 1.47, "Fe": 0.03, "Pd": -0.96, "Si": -0.5}, "charges_of_unlike_sites_e": {"Si1": -0.81, "Si2": -0.19, "Si3": -0.2, "Si4": -0.8}, "mean_basin_volumes_Å3": {"La": 21.4, "Fe": 14.1, "Pd": 19.4, "Si": 19.2}}, "ground_state": {"method": "r²SCAN", "program": "our DFT code", "energy_above_hull_meV_per_atom": 70, "magnetic_order": "antiferromagnetic"}, "run_times": {"this_property": ["Our DFT code, r²SCAN single point with Bader charges (16 atoms, 288 k-points, spin-polarised): 4.2 min on 16 vCPUs (Intel Xeon)."]}}